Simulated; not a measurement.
{"material": "amorphous Y₅₃Hf₄₇ oxide", "family": "amorphous high-κ oxides", "design": {"base": "Y", "second": "Hf", "second_percent": 47, "third": null, "third_percent": 0, "fourth": null, "fourth_percent": 0, "nitrogen": 0}, "nominal_atomic_percent": {"Hf": 17.18, "O": 63.44, "Y": 19.38}, "method": "One cell of this glass, which learned potentials quenched from the melt and DFT then relaxed. One cell's values scatter about the glass's. Springs kept the hot anions from pairing. So fast a quench leaves more disorder than a real glass has, and the composition may really crystallise or unmix. VASP then calculated the cells in r²SCAN+rVV10 at one k-point, without spin. A cell counts as relaxed if no force is over 0.15 eV/Å. A learned potential proposes how the ions follow a strain or a field, and directions in which it slides are pinned. That can leave one cell's modulus a fifth too high. The moduli are Voigt's averages, an upper bound. Neighbours are counted within 1.32 times the cation's usual distance to its three nearest anions, and their means are over the cations. The mean bond length averages each kind of bond's median. The formation energy is from the elements' crystals and molecules, whose runs had their own cutoff and k-meshes, with no correction. The electrons' responses are plain r²SCAN's. The spectrum is of independent electrons on a finer mesh, with the empty bands raised by HSE06's shift. Tauc's line is fitted where α is 30,000 to 200,000 per cm, and no gap is given where it ends well below the cells' lowest transitions. The index is at 633 nm, from ε∞ in a finite field, with that spectrum's dispersion.", "check_against_measurements": {"summary": "Against measurements on dense films and bulk glasses of oxides and oxynitrides, this method's mean error, and its root-mean-square error in a change, were: density 1% low and 5% (45 cases); Young's modulus 18% low and 21% (29 cases); index 1% high and 3% (34 cases); dielectric constant κ 3% low and 37% (76 cases); Tauc gap 13% low and 23% (31 cases, and 1 with no value). Over amorphous materials of all sorts, they were 1% high and 2% for 50 bond lengths, and 1% high and 13% for 53 coordination numbers. No formation energy or thermal conductivity was compared.", "properties": {"density": {"bar": "met", "least_change_taken_as_resolved": "12%"}, "Young's modulus": {"bar": "missed, with an error in a change of 21% (23% among films), against a bar of 11% and 64% for predicting no change", "least_change_taken_as_resolved": "26%"}, "refractive index": {"bar": "missed, with an error in a change of 4.1% among films, against a bar of 3.5% and 19% for predicting no change", "least_change_taken_as_resolved": "7%"}, "dielectric constant κ": {"bar": "missed, with an error in a change of 37% (45% among films), against a bar of 15% and 90% for predicting no change", "least_change_taken_as_resolved": "57%"}, "Tauc gap": {"bar": "missed, with an error in a change of 23%, against a bar of 9% and 39% for predicting no change", "least_change_taken_as_resolved": "26%"}, "mean bond length": {"bar": "missed, with an error in a change of 2.7% among films, against a bar of 2% and 22% for predicting no change", "least_change_taken_as_resolved": "4%"}, "mean coordination number": {"bar": "missed, with an error in a change of 13% (15% among films), against a bar of 10% and 69% for predicting no change", "least_change_taken_as_resolved": "17%"}}}, "atoms_in_the_cell": {"Hf": 17, "O": 64, "Y": 20}, "density_g_per_cm3": 6.997, "youngs_modulus_gpa": 136.952, "mean_coordination": 6.216, "mean_bond_length_angstrom": 2.204, "formation_energy_ev_per_atom": -3.806, "static_dielectric_constant": 18.145, "refractive_index": 2.011, "tauc_gap_ev": 5.575, "bulk_modulus_gpa": 119.747, "shear_modulus_gpa": 52.296, "electronic_dielectric_constant": 3.93, "hse06_gap_between_levels_at_gamma_ev": 5.286, "failures": [], "structure_from_the_learned_potential": {"cubic_cell_side_angstrom": 11.155, "positions_angstrom": {"Hf": [[4.228, 5.664, 9.232], [6.784, 0.714, 3.73], [5.024, 1.066, 0.028], [2.296, 5.589, 3.088], [7.757, 4.094, 4.422], [8.456, 9.234, 8.465], [10.445, 1.233, 2.43], [1.88, 10.728, 10.962], [8.998, 4.059, 0.874], [6.924, 9.697, 1.285], [3.493, 0.188, 5.743], [9.767, 8.161, 0.262], [4.714, 9.724, 9.068], [1.091, 8.026, 9.164], [1.765, 5.134, 6.905], [8.893, 1.353, 6.763], [0.983, 5.108, 10.616]], "O": [[10.313, 0.156, 5.794], [2.223, 6.15, 5.062], [6.278, 4.197, 6.015], [8.767, 5.781, 7.813], [8.386, 7.898, 9.891], [5.924, 0.37, 1.891], [8.636, 10.105, 0.199], [9.907, 8.52, 2.192], [0.506, 2.528, 3.289], [0.612, 6.43, 7.987], [7.068, 7.735, 1.185], [5.198, 10.846, 4.56], [9.166, 6.163, 0.899], [7.148, 4.28, 0.382], [4.026, 3.689, 8.966], [4.544, 1.654, 6.762], [9.255, 11.106, 8.43], [4.261, 9.829, 6.993], [7.247, 9.397, 3.456], [8.631, 0.545, 3.044], [1.743, 8.923, 7.451], [7.624, 0.164, 5.604], [4.987, 8.908, 2.04], [4.313, 2.743, 0.845], [0.974, 0.624, 9.409], [4.982, 7.777, 9.431], [9.344, 2.046, 0.839], [3.824, 6.572, 2.441], [0.663, 6.598, 2.678], [10.409, 8.678, 8.083], [6.284, 1.714, 9.922], [3.663, 0.447, 9.679], [6.171, 5.327, 8.71], [10.31, 4.181, 10.449], [11.119, 10.729, 3.293], [2.241, 9.252, 1.468], [6.301, 2.62, 3.815], [1.732, 4.451, 1.201], [2.763, 9.137, 9.966], [3.471, 6.204, 7.44], [4.936, 5.884, 0.049], [2.485, 6.469, 10.127], [3.135, 0.528, 1.094], [8.448, 5.936, 5.019], [3.234, 1.333, 4.052], [2.436, 3.37, 6.26], [5.55, 10.096, 10.906], [8.092, 8.352, 6.675], [8.197, 2.748, 8.025], [0.095, 9.495, 10.53], [10.499, 8.078, 4.72], [3.494, 3.954, 3.281], [1.351, 4.065, 8.848], [10.714, 2.095, 7.471], [5.448, 7.607, 5.47], [6.566, 9.952, 8.236], [2.677, 9.582, 4.552], [11.1, 4.625, 6.19], [9.143, 4.233, 2.864], [1.842, 0.803, 6.629], [0.494, 0.773, 0.88], [6.488, 5.306, 3.231], [0.054, 6.914, 10.646], [9.013, 2.701, 5.252]], "Y": [[9.962, 0.551, 10.479], [9.692, 6.478, 3.112], [9.32, 9.933, 4.328], [7.08, 6.317, 10.614], [4.439, 3.189, 5.112], [6.294, 9.59, 6.043], [9.996, 4.059, 8.219], [3.8, 7.846, 0.468], [3.78, 10.474, 2.774], [2.523, 2.12, 8.388], [10.097, 6.967, 6.572], [3.21, 7.99, 6.093], [2.442, 2.396, 2.072], [0.905, 8.805, 3.166], [0.296, 10.682, 7.525], [0.452, 2.433, 5.507], [6.911, 6.19, 6.782], [5.248, 4.453, 1.657], [5.949, 7.406, 3.294], [6.047, 3.014, 8.273]]}}, "structure_relaxed_by_dft": {"cubic_cell_side_angstrom": 11.147, "positions_angstrom": {"Hf": [[4.227, 5.664, 9.226], [6.786, 0.715, 3.731], [5.024, 1.052, 0.036], [2.283, 5.572, 3.071], [7.743, 4.09, 4.425], [8.451, 9.238, 8.474], [10.442, 1.231, 2.427], [1.883, 10.713, 10.961], [8.995, 4.056, 0.878], [6.92, 9.688, 1.29], [3.494, 0.19, 5.741], [9.752, 8.148, 0.26], [4.704, 9.727, 9.061], [1.09, 8.026, 9.167], [1.761, 5.137, 6.883], [8.893, 1.352, 6.762], [0.977, 5.109, 10.594]], "O": [[10.309, 0.155, 5.777], [2.212, 6.148, 5.048], [6.271, 4.19, 6.024], [8.754, 5.774, 7.811], [8.376, 7.883, 9.882], [5.929, 0.37, 1.892], [8.623, 10.091, 0.168], [9.885, 8.529, 2.193], [0.497, 2.544, 3.281], [0.615, 6.42, 7.985], [7.085, 7.726, 1.197], [5.195, 10.848, 4.561], [9.161, 6.155, 0.89], [7.138, 4.266, 0.393], [4.021, 3.683, 8.972], [4.544, 1.653, 6.754], [9.252, 11.103, 8.417], [4.252, 9.828, 6.992], [7.234, 9.411, 3.467], [8.631, 0.545, 3.033], [1.743, 8.903, 7.439], [7.617, 0.179, 5.605], [4.996, 8.904, 2.033], [4.316, 2.73, 0.855], [0.972, 0.619, 9.408], [4.971, 7.768, 9.403], [9.35, 2.047, 0.839], [3.807, 6.577, 2.441], [0.638, 6.579, 2.676], [10.408, 8.676, 8.108], [6.284, 1.694, 9.909], [3.666, 0.44, 9.665], [6.17, 5.32, 8.711], [10.301, 4.182, 10.441], [11.13, 10.72, 3.282], [2.245, 9.247, 1.462], [6.295, 2.623, 3.811], [1.738, 4.454, 1.185], [2.761, 9.13, 9.949], [3.478, 6.182, 7.422], [4.93, 5.884, 0.048], [2.481, 6.47, 10.11], [3.149, 0.517, 1.089], [8.417, 5.946, 5.019], [3.217, 1.327, 4.041], [2.435, 3.364, 6.259], [5.542, 10.077, 10.903], [8.104, 8.365, 6.677], [8.193, 2.743, 8.022], [0.1, 9.49, 10.551], [10.496, 8.07, 4.717], [3.483, 3.948, 3.278], [1.344, 4.065, 8.833], [10.715, 2.083, 7.464], [5.446, 7.607, 5.477], [6.558, 9.943, 8.239], [2.687, 9.563, 4.546], [11.085, 4.625, 6.171], [9.114, 4.24, 2.867], [1.843, 0.801, 6.626], [0.518, 0.789, 0.885], [6.462, 5.303, 3.243], [0.044, 6.906, 10.625], [9.01, 2.705, 5.246]], "Y": [[9.97, 0.558, 10.466], [9.657, 6.486, 3.114], [9.32, 9.92, 4.318], [7.082, 6.3, 10.606], [4.434, 3.194, 5.107], [6.3, 9.59, 6.044], [9.999, 4.054, 8.21], [3.808, 7.846, 0.459], [3.781, 10.463, 2.778], [2.515, 2.122, 8.376], [10.086, 6.97, 6.577], [3.217, 7.976, 6.087], [2.43, 2.38, 2.066], [0.913, 8.782, 3.168], [0.298, 10.673, 7.514], [0.453, 2.432, 5.495], [6.893, 6.189, 6.778], [5.233, 4.45, 1.658], [5.939, 7.403, 3.301], [6.042, 3.009, 8.267]]}}, "run_times": ["melt and quench on the learned potential PET-MAD-S 1.6 (with VASP's single points, to correct its pressure), 6 runs (96 to 104 atoms): 7,517 to 14,075 s each on 4 vCPUs (AMD EPYC).", "r²SCAN+rVV10 relaxation in VASP, 6 runs (96 to 104 atoms): 534 to 1,847 s each on 16 vCPUs (AMD EPYC).", "r²SCAN response to a field in VASP, 4 runs (101 to 104 atoms): 2,199 to 3,174 s each on 16 vCPUs (AMD EPYC).", "r²SCAN+rVV10 force constants in VASP, 4 runs (101 to 104 atoms): 855 to 1,377 s each on 16 vCPUs (AMD EPYC).", "r²SCAN+rVV10 elastic constants in VASP, 6 runs (96 to 104 atoms): 1,098 to 2,116 s each on 16 vCPUs (AMD EPYC, Intel Xeon).", "HSE06 levels in VASP, 4 runs (101 to 104 atoms): 372 to 574 s each on 16 vCPUs (AMD EPYC).", "r²SCAN optical spectrum in VASP, 4 runs (101 to 104 atoms): 702 to 1,374 s each on 16 vCPUs (AMD EPYC, Intel Xeon)."]}